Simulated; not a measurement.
{"formula": "Pd4InSn12", "space_group": "Im-3", "property": "Mössbauer parameters", "of": {"nucleus": "119Sn"}, "method": {"name": "r²SCAN", "program": "dft", "known_error": "In our tests its isomer shifts missed 27 measured ones by 0.12 mm/s on average, and its splittings were typically a quarter off, and too large for tin(II)."}, "notes": ["The parameters are for atoms at rest. Velocities are for the γ ray of 23.87 keV. The splitting has the sign of eQVzz, for the excited level's tabulated quadrupole moment Q of −132 mb (Stone, IAEA, INDC(NDS)-0833, 2021).", "The isomer shift is against CaSnO₃ or SnO₂, from the density at the nucleus by a straight line that is fitted to the measured shifts of 27 sites. How well it ranks similar crystals hasn't been tested.", "Spin–orbit coupling is left out, which can move the gradients at and beside In and Sn. In our tests it moved some heavy elements' by next to nothing, and Bi's in Bi₂Se₃ by over half.", "The remaining notes are on the crystal's structure and ground state.", "r²SCAN puts grey tin, the reference for Sn, about 0.1 eV per atom too far below white tin, the metal (against the real difference in Mehl et al., arXiv:2010.07168). So a metal's formation energy can be about 0.1 eV too high for each Sn atom, as our fit to measured intermetallics also finds, with a wide scatter. That changes its energy above the hull only where elemental Sn is a competing phase."], "structure": {"cell": {"a": 9.486}, "sites": [["Pd", "8c", 0.25, 0.25, 0.25], ["In", "2a", 0, 0, 0], ["Sn", "24g", 0, 0.1581, 0.3407]], "relaxed_in": "r²SCAN", "starting_structure": "a calculated one from the Alexandria database"}, "values": {"sites": {"Sn": {"isomer_shift_mm_per_s": 2.37, "quadrupole_splitting_mm_per_s": 0.88, "Vzz_1e21_V_per_m2": -10.4, "asymmetry": 0.37, "Vzz_axis": "along ⟨100⟩"}}}, "ground_state": {"method": "r²SCAN", "program": "dft", "energy_above_hull_meV_per_atom": 98, "magnetic_order": "none"}, "notes_on_the_results": {"notes": ["By Löwdin's projections, Sn's valence shell holds 1.54 s and 2.45 p electrons, of which the p orbital along the axis of Vzz holds 0.89 electrons, and the two across it 0.78 each on average. These counts move charge from anions to cations, so they compare only between sites with like neighbours, and to about 0.03 electron. In our tests an imbalance of under 0.2 electron followed the gradient poorly. In a few test crystals an s electron was worth about +3.6 mm/s of shift, and a p electron −0.4."]}, "run_times": {"this_property": ["r²SCAN single point with electric field gradients (17 atoms, 8×8×8 k-mesh): 12 s on 16 vCPUs (Intel Xeon).", "r²SCAN single point with electric field gradients (17 atoms, 6×6×6 k-mesh): 42 s on 4 vCPUs (Intel Xeon).", "r²SCAN single point (17 atoms, 6×6×6 k-mesh): 51 s on 4 vCPUs (Intel Xeon).", "Together these used 9.4 vCPU-minutes."]}}